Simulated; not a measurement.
{"formula": "LiSbS2", "space_group": "R-3", "property": "electronic permittivity and Born charges", "method": {"name": "HSE06 perturbation theory, with the ions held, on the structure from r²SCAN", "program": "dft", "known_error": "In our tests of HSE06 on 19 crystals without moments, the electronic permittivity was typically 2% from the measured one, and at worst 35% too low."}, "notes": ["The indices and the reflectance, at normal incidence, hold well below the gap and above the vibrations, and the polarisability is by Clausius and Mossotti's relation. A single permittivity is a mean over directions, and the single index and the reflectance follow from the mean electronic permittivity. The principal indices are listed lowest first, and the birefringence is their spread.", "Tensors have x along a and y in the plane of a and b, and a Born tensor is that of the atom at its site's listed position, with a row for each direction of the field. An element's sites are numbered in the structure's order.", "The structure's stability wasn't tested in HSE06.", "The values leave out spin–orbit coupling.", "The remaining notes are on the crystal's structure and ground state.", "A real form can lie above another if it is made at high pressure or temperature. DFT can also misrank two forms, as r²SCAN puts rutile above anatase, and hcp Co above bcc.", "The gap in r²SCAN is typically 20 to 30% too narrow, by our tests."], "caution": "The crystal's structure or ground state is in some doubt; see the notes after the results.", "structure": {"cell": {"a": 14.029, "c": 9.398}, "sites": [["Li", "18f", 0.0124, 0.4222, 0.1747], ["Sb", "18f", 0.0515, 0.8788, 0.8169], ["S", "18f", 0.0054, 0.5796, 0.338], ["S", "18f", 0.0477, 0.8714, 0.3168]], "relaxed_in": "r²SCAN", "starting_structure": "a calculated one from the Materials Project"}, "values": {"electronic_permittivity": 6.97, "refractive_index": 2.64, "principal_refractive_indices": [2.387, 2.757, 2.757], "birefringence": 0.37, "reflectance_below_the_gap": 0.203, "electronic_polarisability_Å3_per_formula_unit": 14.1, "electronic_permittivity_tensor": [[7.6, 0, 0], [0, 7.6, 0], [0, 0, 5.7]], "born_charges_e": [{"site": "Li", "mean": 1.4, "tensor": [[1.46, 0.16, 0.11], [0.16, 1.37, -0.07], [-0.21, 0.19, 1.36]]}, {"site": "Sb", "mean": 3.25, "tensor": [[4.42, 0.23, 1.25], [0.25, 3.23, -1.0], [0.56, -0.22, 2.11]]}, {"site": "S1", "mean": -2.36, "tensor": [[-2.81, -0.66, -0.4], [-0.63, -2.3, 0.18], [-0.46, 0.33, -1.97]]}, {"site": "S2", "mean": -2.29, "tensor": [[-2.55, -1.08, -0.5], [-1.13, -2.82, 0.42], [-0.48, 0.65, -1.5]]}]}, "ground_state": {"method": "r²SCAN", "program": "dft", "energy_above_hull_meV_per_atom": 16, "magnetic_order": "none"}, "notes_on_the_results": {"notes": ["The remaining notes are on the crystal's structure and ground state.", "The crystal lies 16 meV per atom above another structure of this formula, one from our own calculations in space group Pnma."]}, "run_times": {"this_property": ["HSE06 single point (24 atoms, 2×2×2 k-mesh): 16 s on 16 vCPUs (Intel Xeon).", "HSE06 DFPT permittivity and Born charges with their ground state (24 atoms, 2×2×2 k-mesh, further k-points of its own for the field's response): 65 s on 32 vCPUs (Intel Xeon).", "Together these used 39 vCPU-minutes."]}}